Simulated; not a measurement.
{"material": "amorphous Mg₀.₉Nb₀.₁O₁.₁₅ on GaN", "family": "amorphous insulators on GaN and silicon carbide", "design": {"channel": "GaN", "host": "Mg", "guest": "Nb", "share": 0.1, "nitrogen": 0}, "what": "one cell of amorphous Mg₀.₉Nb₀.₁O₁.₁₅", "formula": "Mg52Nb6O67", "method": "Quenched from the melt with the learned potential PET-MAD, which also gave the vibrations, and relaxed with its cell in r²SCAN (our DFT code). The gap with vibrations is from one snapshot, so its difference from the gap at rest is noisy. A gap is at Γ. It passes over one filled level for every 20 anions, and up to as many empty ones that are spread over fewer than ten atoms. The optical permittivity is from r²SCAN in VASP.", "check_against_measurements": {"summary": "Barriers for holes were compared with 18 photoemission values from three groups, mostly of simple oxides on GaN. A change of insulator within one group's values was 0.63 eV off, against 1.03 eV for predicting no change, but among the metal oxides alone it was hardly better than predicting no change. Barriers for electrons failed the same check (1.6 eV off, no better than no change), and oxynitrides, the interface's own dipole and the other properties are unchecked.", "properties": {"barrier for holes": {"bar": "missed, with an error in a change of 0.63 eV, where 0.5 was allowed and predicting no change gives 1.03", "least_change_taken_as_resolved": "0.65 eV"}}, "failed": {"barrier for electrons": "an error in a change of 1.63 eV, against a bar of 0.50 and 1.60 for predicting no change"}}, "known_limit": "Against 12 measured cases on GaN and SiC, ten of this method's conduction edges were within about 0.8 eV, as often high as low. MgO's was about 3 eV too low, and that of an oxide of Al and Ti 1.5 eV too high. So a change in the barrier for electrons between insulators was no better than predicting none.", "caveats": ["By our own rule, a cell is partly crystallised if its cations' strongest Bragg peak is over half a perfect crystal's. Glassy ones have 0.15 to 0.4 of it, and some lie between.", "The hybrid's gaps of these glasses can miss those of real films by about 2 eV either way. Silica's is 9.9 eV against a measured 8.9 (Afanas'ev and Stesmans, 2000), and MgO's barriers on GaN are 2.3 eV for holes and 0.1 for electrons, against a measured 1.2 and 2.8 (Supardan and colleagues, 2019)."], "quench_ps": 14.4, "partly_crystallised": false, "density_g_cm3": 3.184, "optical_permittivity_zz": 3.119, "gap_ev": {"r2scan": 3.608, "hse06": 4.582, "dielectric_dependent_pbe0": 5.98, "dielectric_dependent_pbe0_with_vibrations": 5.554}, "cations": {"Mg": {"anions_around": 4.442, "median_bond_angstrom": 2.013}, "Nb": {"anions_around": 5.5, "median_bond_angstrom": 1.945}}, "largest_force_left_ev_angstrom": 0.028, "structure_from_learned_potential": {"lattice_angstrom": [[11.466, 0.0, 0.0], [0.0, 11.466, 0.0], [0.0, 0.0, 11.466]], "sites_fractional": [["Mg", 0.1236, 0.4368, 0.4998], ["O", 0.4531, 0.2197, 0.9109], ["O", 0.7143, 0.3379, 0.9775], ["O", 0.7684, 0.0157, 0.2913], ["Mg", 0.1971, 0.3108, 0.2817], ["Mg", 0.9151, 0.1308, 0.22], ["O", 0.4167, 0.9079, 0.8687], ["Mg", 0.0564, 0.9625, 0.3339], ["Mg", 0.4153, 0.9473, 0.6932], ["Mg", 0.4472, 0.3499, 0.2231], ["Mg", 0.8685, 0.7022, 0.742], ["O", 0.5337, 0.8816, 0.1949], ["O", 0.8078, 0.247, 0.2933], ["O", 0.1799, 0.9757, 0.4453], ["Mg", 0.8033, 0.9518, 0.882], ["Mg", 0.9926, 0.0428, 0.0124], ["Mg", 0.4401, 0.7464, 0.8156], ["O", 0.9989, 0.4463, 0.966], ["Mg", 0.8404, 0.4288, 0.8959], ["Mg", 0.1444, 0.652, 0.7074], ["O", 0.8691, 0.636, 0.5751], ["Mg", 0.0344, 0.3223, 0.0785], ["O", 0.9627, 0.104, 0.3911], ["O", 0.8515, 0.5087, 0.2178], ["O", 0.7417, 0.1093, 0.8387], ["Nb", 0.5059, 0.6006, 0.0726], ["O", 0.297, 0.0845, 0.6135], ["Mg", 0.9053, 0.3829, 0.3411], ["O", 0.1941, 0.2653, 0.4916], ["O", 0.2146, 0.2887, 0.0968], ["Mg", 0.0663, 0.8562, 0.8597], ["O", 0.6657, 0.7242, 0.4383], ["O", 0.3275, 0.423, 0.331], ["Mg", 0.6632, 0.361, 0.4018], ["O", 0.0811, 0.7866, 0.5981], ["O", 0.8931, 0.363, 0.7515], ["O", 0.7704, 0.9533, 0.5145], ["O", 0.0486, 0.0512, 0.6258], ["O", 0.1624, 0.0999, 0.9581], ["Mg", 0.0976, 0.0979, 0.7935], ["Mg", 0.8859, 0.9946, 0.6672], ["O", 0.5486, 0.6272, 0.2236], ["O", 0.0463, 0.3748, 0.2419], ["Mg", 0.7653, 0.1753, 0.994], ["Mg", 0.0261, 0.1979, 0.5264], ["Mg", 0.2559, 0.4526, 0.0569], ["Mg", 0.0294, 0.5486, 0.2247], ["Mg", 0.4562, 0.8612, 0.037], ["Mg", 0.2045, 0.1017, 0.129], ["Mg", 0.543, 0.366, 0.9442], ["O", 0.6699, 0.575, 0.6844], ["O", 0.9223, 0.1943, 0.0599], ["Nb", 0.1948, 0.7415, 0.1184], ["Nb", 0.3072, 0.1194, 0.4436], ["O", 0.6458, 0.0948, 0.0859], ["O", 0.4689, 0.182, 0.2123], ["Mg", 0.0799, 0.3999, 0.8067], ["O", 0.2021, 0.5744, 0.1644], ["O", 0.9585, 0.8222, 0.3519], ["Mg", 0.5748, 0.1425, 0.8033], ["Mg", 0.2704, 0.5882, 0.3296], ["O", 0.8475, 0.9356, 0.0438], ["O", 0.566, 0.4749, 0.502], ["O", 0.6602, 0.5481, 0.0505], ["O", 0.4042, 0.9908, 0.3963], ["Mg", 0.6527, 0.8927, 0.641], ["Mg", 0.556, 0.1712, 0.5704], ["O", 0.5127, 0.4985, 0.8427], ["Mg", 0.7324, 0.6274, 0.1983], ["Mg", 0.3458, 0.4954, 0.7836], ["O", 0.0271, 0.702, 0.8216], ["O", 0.1678, 0.8463, 0.9959], ["O", 0.2392, 0.4312, 0.8931], ["Nb", 0.798, 0.1036, 0.4359], ["Mg", 0.2999, 0.8522, 0.4048], ["O", 0.1924, 0.9401, 0.7742], ["Mg", 0.7388, 0.4025, 0.1373], ["O", 0.9671, 0.9949, 0.8426], ["Mg", 0.0037, 0.7003, 0.4654], ["Mg", 0.7888, 0.847, 0.3736], ["O", 0.6126, 0.3654, 0.2429], ["Mg", 0.2735, 0.9711, 0.9312], ["Mg", 0.4362, 0.0162, 0.2348], ["Nb", 0.7044, 0.5893, 0.527], ["O", 0.0912, 0.4989, 0.6591], ["Mg", 0.4004, 0.71, 0.5832], ["O", 0.1067, 0.5796, 0.3951], ["Mg", 0.4088, 0.3994, 0.4796], ["Mg", 0.9703, 0.6162, 0.9585], ["O", 0.5459, 0.7171, 0.9511], ["Mg", 0.2734, 0.2611, 0.6483], ["O", 0.427, 0.2283, 0.4736], ["Mg", 0.2577, 0.2536, 0.9214], ["O", 0.0452, 0.0138, 0.1742], ["O", 0.0227, 0.6974, 0.1091], ["O", 0.2368, 0.1433, 0.2953], ["O", 0.9777, 0.3554, 0.4921], ["Mg", 0.7001, 0.9368, 0.149], ["O", 0.521, 0.7901, 0.671], ["O", 0.3589, 0.7117, 0.0721], ["Mg", 0.5298, 0.7602, 0.3235], ["O", 0.3128, 0.856, 0.5815], ["O", 0.3172, 0.654, 0.7291], ["O", 0.8466, 0.1528, 0.591], ["O", 0.4319, 0.4494, 0.0744], ["Mg", 0.783, 0.2383, 0.7242], ["O", 0.3567, 0.0094, 0.0816], ["O", 0.7641, 0.786, 0.2139], ["O", 0.1614, 0.2503, 0.7713], ["Mg", 0.5528, 0.4318, 0.6814], ["O", 0.6533, 0.1894, 0.4351], ["O", 0.3836, 0.7016, 0.4081], ["Mg", 0.9228, 0.8333, 0.1669], ["O", 0.8203, 0.6002, 0.8742], ["Mg", 0.9214, 0.4578, 0.6128], ["O", 0.212, 0.8166, 0.2572], ["O", 0.5555, 0.0367, 0.6696], ["Mg", 0.6531, 0.6046, 0.8636], ["Nb", 0.1644, 0.9275, 0.6099], ["Mg", 0.641, 0.187, 0.2412], ["Mg", 0.4804, 0.1312, 0.0508], ["O", 0.3776, 0.3995, 0.6462], ["O", 0.6167, 0.2757, 0.6953], ["O", 0.7847, 0.4654, 0.4561], ["O", 0.7933, 0.8594, 0.7379]]}, "structure_after_r2scan": {"lattice_angstrom": [[11.587, -0.111, -0.221], [-0.111, 11.348, 0.089], [-0.221, 0.089, 11.482]], "sites_fractional": [["Mg", 0.1227, 0.4355, 0.5032], ["O", 0.4547, 0.2207, 0.9072], ["O", 0.7156, 0.3381, 0.9802], ["O", 0.7389, 0.0087, 0.3051], ["Mg", 0.1976, 0.3158, 0.2806], ["Mg", 0.9508, 0.1762, 0.2239], ["O", 0.4143, 0.9121, 0.8697], ["Mg", 0.0485, 0.9697, 0.333], ["Mg", 0.4194, 0.9498, 0.6922], ["Mg", 0.4467, 0.3466, 0.2216], ["Mg", 0.8626, 0.6972, 0.7424], ["O", 0.5293, 0.8762, 0.1976], ["O", 0.8074, 0.2476, 0.2781], ["O", 0.1792, 0.9785, 0.4419], ["Mg", 0.8052, 0.9521, 0.8835], ["Mg", 0.9923, 0.0441, 0.0192], ["Mg", 0.4381, 0.7499, 0.8186], ["O", 0.0047, 0.4499, 0.9615], ["Mg", 0.8418, 0.426, 0.8959], ["Mg", 0.1434, 0.655, 0.709], ["O", 0.8694, 0.637, 0.5738], ["Mg", 0.0434, 0.3223, 0.0661], ["O", 0.9587, 0.1069, 0.3897], ["O", 0.8545, 0.5089, 0.2204], ["O", 0.7419, 0.1098, 0.8416], ["Nb", 0.5052, 0.6004, 0.0771], ["O", 0.2988, 0.0851, 0.6156], ["Mg", 0.8981, 0.3855, 0.3448], ["O", 0.1952, 0.2668, 0.488], ["O", 0.2165, 0.2945, 0.0957], ["Mg", 0.0621, 0.8572, 0.8594], ["O", 0.6617, 0.7263, 0.4429], ["O", 0.3308, 0.4253, 0.3263], ["Mg", 0.6535, 0.3656, 0.4037], ["O", 0.0863, 0.7843, 0.5909], ["O", 0.8933, 0.3657, 0.7509], ["O", 0.7785, 0.9491, 0.519], ["O", 0.0488, 0.048, 0.6236], ["O", 0.1673, 0.1041, 0.9553], ["Mg", 0.0957, 0.0978, 0.7931], ["Mg", 0.8865, 0.9895, 0.6644], ["O", 0.5455, 0.6222, 0.2303], ["O", 0.0359, 0.3512, 0.2384], ["Mg", 0.7659, 0.1731, 0.9976], ["Mg", 0.0268, 0.1965, 0.5281], ["Mg", 0.2588, 0.4577, 0.0508], ["Mg", 0.0285, 0.5397, 0.2198], ["Mg", 0.4518, 0.8598, 0.0396], ["Mg", 0.2122, 0.1072, 0.1274], ["Mg", 0.5454, 0.3682, 0.9489], ["O", 0.6745, 0.5779, 0.6872], ["O", 0.9261, 0.1993, 0.0509], ["Nb", 0.1934, 0.7378, 0.1168], ["Nb", 0.31, 0.1203, 0.4429], ["O", 0.6453, 0.0896, 0.0829], ["O", 0.4743, 0.1789, 0.2074], ["Mg", 0.0792, 0.4021, 0.802], ["O", 0.1955, 0.5668, 0.1617], ["O", 0.9557, 0.8236, 0.3478], ["Mg", 0.5774, 0.1452, 0.8026], ["Mg", 0.2687, 0.5889, 0.3283], ["O", 0.8496, 0.9316, 0.0487], ["O", 0.5654, 0.4762, 0.5035], ["O", 0.6552, 0.5476, 0.0551], ["O", 0.4035, 0.9917, 0.3988], ["Mg", 0.6533, 0.8921, 0.6427], ["Mg", 0.5639, 0.172, 0.5668], ["O", 0.5152, 0.4983, 0.84], ["Mg", 0.7263, 0.6179, 0.2062], ["Mg", 0.3482, 0.4954, 0.7812], ["O", 0.0251, 0.7011, 0.8183], ["O", 0.1634, 0.8486, 0.998], ["O", 0.2404, 0.4328, 0.8879], ["Nb", 0.7978, 0.102, 0.4325], ["Mg", 0.2976, 0.8524, 0.4076], ["O", 0.1879, 0.9373, 0.7747], ["Mg", 0.7445, 0.3925, 0.1432], ["O", 0.9665, 0.9964, 0.8447], ["Mg", 0.0051, 0.6976, 0.4606], ["Mg", 0.7851, 0.8445, 0.3765], ["O", 0.6124, 0.3689, 0.2418], ["Mg", 0.2722, 0.9721, 0.9301], ["Mg", 0.4388, 0.0128, 0.2373], ["Nb", 0.7041, 0.5897, 0.5306], ["O", 0.0893, 0.5022, 0.6555], ["Mg", 0.3985, 0.7101, 0.5878], ["O", 0.1048, 0.5733, 0.3893], ["Mg", 0.4081, 0.4022, 0.4788], ["Mg", 0.9708, 0.6176, 0.9571], ["O", 0.5426, 0.7201, 0.957], ["Mg", 0.2736, 0.26, 0.6479], ["O", 0.4316, 0.2308, 0.4737], ["Mg", 0.2589, 0.2565, 0.9172], ["O", 0.0581, 0.0398, 0.1796], ["O", 0.0212, 0.6945, 0.109], ["O", 0.2497, 0.1527, 0.2932], ["O", 0.9768, 0.354, 0.4919], ["Mg", 0.6971, 0.9328, 0.1515], ["O", 0.5201, 0.7911, 0.677], ["O", 0.3529, 0.7053, 0.0698], ["Mg", 0.525, 0.756, 0.3274], ["O", 0.3124, 0.8568, 0.5836], ["O", 0.3154, 0.6557, 0.7315], ["O", 0.8471, 0.1507, 0.5915], ["O", 0.4309, 0.4478, 0.0714], ["Mg", 0.7857, 0.2349, 0.7222], ["O", 0.3559, 0.0069, 0.0826], ["O", 0.758, 0.7793, 0.217], ["O", 0.1584, 0.2522, 0.7631], ["Mg", 0.553, 0.4323, 0.6833], ["O", 0.66, 0.1944, 0.4344], ["O", 0.3811, 0.7004, 0.4136], ["Mg", 0.9133, 0.8164, 0.1684], ["O", 0.8179, 0.5996, 0.8808], ["Mg", 0.9207, 0.4568, 0.6083], ["O", 0.2167, 0.8056, 0.2574], ["O", 0.5598, 0.0372, 0.668], ["Mg", 0.6522, 0.6081, 0.8709], ["Nb", 0.1666, 0.9288, 0.609], ["Mg", 0.6439, 0.1823, 0.2396], ["Mg", 0.4822, 0.1262, 0.0469], ["O", 0.376, 0.4026, 0.6433], ["O", 0.6209, 0.2777, 0.6924], ["O", 0.7809, 0.465, 0.4573], ["O", 0.7927, 0.8558, 0.7424]]}, "run_times": ["r²SCAN and HSE06 on the channel's crystal in our DFT code (4 atoms): 11 s on 16 vCPUs (Intel Xeon).", "melt, quench and vibrations of the glass with PET-MAD, 6 runs (125 atoms): 2,268 to 2,381 s each on 4 vCPUs (AMD EPYC).", "r²SCAN relaxation of the glass in our DFT code, 6 runs (125 atoms): 158 to 848 s each on 16 vCPUs (Intel Xeon).", "levels of the glass in our DFT code, once with HSE06 and twice with dielectric-dependent PBE0, 6 runs (125 atoms): 310 to 612 s each on 16 vCPUs (AMD EPYC, Intel Xeon).", "melt and quench of the insulator on the channel with PET-MAD, 10 runs (308 atoms): 789 to 1,964 s each on 16 vCPUs (AMD EPYC, Intel Xeon).", "r²SCAN relaxation of the stack in our DFT code, 10 runs (398 atoms): 282 to 803 s each on 16 vCPUs (AMD EPYC, Intel Xeon)."]}